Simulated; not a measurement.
{"formula": "ScHfFeRu", "space_group": "F-43m", "property": "optical response and colour of a metal", "method": {"name": "r²SCAN", "program": "dft", "known_error": "In our tests on 21 metals, its reflectance near 633 nm missed the measured one by 4 percentage points in the median, but by 19 to 28 in copper, TiN and AuAl₂, and in an earlier test by 38 in VN."}, "notes": ["The spectrum is that of independent particles, without local fields or spin–orbit coupling. The free electrons' damping isn't calculated, but taken as 0.1 eV. The transitions between bands are smeared by 0.1 eV, and their lifetimes, which would smooth peaks and dips, are left out.", "A reflectance is a flat surface's at normal incidence, and the colour is that of its mirror reflection in daylight. They and ε are means over polarisations. The film is free-standing and has that mean ε, and the sunlight is AM1.5G. The sphere is far smaller than the wavelength, and a value for a range is a mean over photon energy. The dip is the lowest clear local minimum from 390 to 750 nm, and its place is only rough.", "These are the figures of the magnetic order that is given, and can change much with that order. The plasma energy and colour can be far off if the moments are false. Its magnetic order, with its orbitals, has less symmetry than the structure, and so adds to any difference between polarisations. Domains, or warmth, would average that part out.", "The lowest plasmon is taken as the first energy at which ε₁ rises through zero with an ε₂ under 2, or under 5 if that zero is sharp. The strongest peak of energy loss can lie far higher. Over 8 eV ε₁ often grazes zero, so the plasmon can be many eV wide, and another zero could have counted. Its energy hasn't been tested against measurement.", "The remaining notes are on the crystal's structure and ground state.", "r²SCAN puts the magnetic metals Cr, Fe and Co too low in energy beside many of their compounds, so one that has been made can seem unstable, most of all where that element is among its competing phases.", "r²SCAN can give a metal moments that are too large, or that the real one lacks, and can choose the wrong order."], "caution": "The crystal's structure or ground state is in some doubt; see the notes after the results.", "values": {"unscreened_plasma_energy_of_free_electrons_eV": 4.12, "lowest_plasmon_eV": 12.04, "interband_onset_eV": null, "reflectance_percent": {"450 nm": 48, "550 nm": 47, "633 nm": 51, "650 nm": 50}, "permittivity_at_633_nm": {"ε1": 5.3, "ε2": 21}, "dip_in_reflectance": {"wavelength_nm": 480, "reflectance_percent": 45}, "interband_ε2": {"0.5 eV": 28, "0.75 eV": 22, "1 eV": 25, "1.25 eV": 28, "1.5 eV": 27, "2 eV": 21, "3 eV": 20, "5 eV": 12}, "colour_CIELAB": {"L*": 75, "a*": 4, "b*": 0, "C*": 4}, "sunlight_absorbed_by_an_opaque_piece_percent": 46, "daylight_through_a_10_nm_film_percent": 25, "width_of_hyperbolic_range_eV": null, "absorption_of_a_small_sphere_in_water_um2_per_um3": {"400 to 700 nm": 11, "700 to 1350 nm": 5.0}, "mean_interband_ε2_from_800_to_2500_nm": 26}, "structure": {"cell": {"a": 6.348}, "sites": [["Sc", "4a", 0, 0, 0], ["Hf", "4b", 0.5, 0.5, 0.5], ["Fe", "4c", 0.25, 0.25, 0.25], ["Ru", "4d", 0.75, 0.75, 0.75]], "relaxed_in": "r²SCAN", "starting_structure": "a calculated one from the Alexandria database"}, "ground_state": {"method": "r²SCAN", "program": "dft", "energy_above_hull_meV_per_atom": 154, "magnetic_order": "antiferromagnetic"}, "notes_on_the_results": {"notes": ["The free electrons' plasma energy is 4.12 eV (4.2 at 35° from a, 4.2 at 45° from b and 4.0 at 55° from c). The mean ε₁ first rises through zero at 0.82 eV, but with an ε₂ of 27 that is too damped to count as a plasmon. The lowest zero that is sharp, or has little loss, is the plasmon at 12.04 eV.", "Up to 8 eV, the mean ε₂ of the transitions between bands has a local peak of 20 at 3.2 eV. It is already over 1 at 0.3 eV, the lowest energy that is looked at, so no onset is given. A clear window, in which it stays under 1 just above the plasmon, is looked for only where the plasmon lies under 5 eV.", "The absorption of a small sphere of it in water has no strong, clear peak between 0.5 and 5 eV, but rises to 45 μm² per μm³ by 5 eV. The sphere's plasmon needs ε₁ near −3.5 and a small ε₂.", "From 3.51 eV to 3.62 eV, ε₁ is negative for one polarisation and positive for another, and that is the widest of several such stretches. But to count as hyperbolic it has to be larger in size than ε₂ in both, and no such range is 0.05 eV wide. Within that stretch it comes nearest at 3.57 eV, where ε is −0.79 + 19i at 55° from a and 0.89 + 20i at 45° from a.", "The order of its spins splits polarisations that the structure makes alike, so its contrast between polarisations and any hyperbolic range may owe something to that order, and aren't given as values.", "The remaining notes are on the crystal's structure and ground state.", "In its magnetic order, a distortion strains the crystal by up to 0.3%, which is averaged out in the structure that is given."]}, "run_times": {"this_property": ["r²SCAN single point with independent-particle optics (8 atoms, 864 k-points, 149 bands, k·p interpolation between the k-points, spin-polarised): 4.2 min on 16 vCPUs (Intel Xeon)."]}}